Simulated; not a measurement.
{"series": "Exchange of hydroxide, oxide or water for H₃PO₄, to give M(III) with 1 × phosphate, at a net charge of −1", "what_changes": "the element M", "about": "These values are gathered from the members' own records, and the series may have further members that aren't given here. A pair of members is compared in the methods that have both. The methods disagree on it if two put it in opposite orders, each by more than any stated margin, and it's otherwise too close to tell if one is within that margin. Signs are counted likewise. A percentage is null where the mean size is within the margin. Agreement between methods doesn't show that they're right.", "quantities": [{"quantity": "log₁₀ K of exchange, with 12 outer waters", "methods_and_checks": ["Single points in def2-TZVPD and SMD water, with any CCSD(T) in a local approximation (DLPNO) and near its basis limit, on B3LYP-D4's structures and vibrations of the lowest forms that a learned potential proposed, at 25 °C. Any CCSD(T) has ωB97M-V's outer waters. All methods share their arrangements, which scatter by about 6 kJ/mol a solute, so small differences between members may be chance. We found too few measured constants of this sort to check it. As a rough guide, this is the check of our binding constants. Against 553 binding constants that were measured, or follow from measured constants, ωB97M-V's values with 12 outer waters were 2.5 powers of ten off on average (50% of their mean size), with a mean error of +1.8."], "members": [{"member": "B", "note": "[B(OH)₄]⁻ + H₃PO₄ ⇌ [B(HPO₄)(OH)₂]⁻ + 2 H₂O.", "ωB97M-V": 5.6, "PBE0-D3(BJ)": 5.6, "r²SCAN-D4": 3.7, "CCSD(T)": 6.5}, {"member": "Sb", "note": "[Sb(OH)₄]⁻ + H₃PO₄ ⇌ [Sb(HPO₄)(OH)₂(H₂O)]⁻ + H₂O.", "ωB97M-V": 11.7, "PBE0-D3(BJ)": 9.1, "r²SCAN-D4": 8.2, "CCSD(T)": 12.6}], "agreement": {"margin": 0.5, "all methods": {"on_each_member's_sign": {"agree": 2, "disagree": 0}, "on_each_pair's_order": {"agree": 1, "disagree": 0}}, "PBE0-D3(BJ) against ωB97M-V": {"on_each_member's_sign": {"agree": 2, "disagree": 0}, "on_each_pair's_order": {"agree": 1, "disagree": 0}, "mean_difference": -1.3, "mean_absolute_difference_as_percent_of_the_mean_size": 15.0, "mean_absolute_difference_in_changes_between_members_as_percent_of_their_mean_size": 42.6}, "r²SCAN-D4 against ωB97M-V": {"on_each_member's_sign": {"agree": 2, "disagree": 0}, "on_each_pair's_order": {"agree": 1, "disagree": 0}, "mean_difference": -2.7, "mean_absolute_difference_as_percent_of_the_mean_size": 31.2, "mean_absolute_difference_in_changes_between_members_as_percent_of_their_mean_size": 26.2}, "CCSD(T) against ωB97M-V": {"on_each_member's_sign": {"agree": 2, "disagree": 0}, "on_each_pair's_order": {"agree": 1, "disagree": 0}, "mean_difference": 0.9, "mean_absolute_difference_as_percent_of_the_mean_size": 10.4, "mean_absolute_difference_in_changes_between_members_as_percent_of_their_mean_size": 0.0}}}, {"quantity": "log₁₀ K of exchange, with no outer waters", "methods_and_checks": ["Single points in def2-TZVPD and SMD water, with any CCSD(T) in a local approximation (DLPNO) and near its basis limit, on B3LYP-D4's structures and vibrations of the lowest forms that a learned potential proposed, at 25 °C. Each species' form was chosen by ωB97M-V, allowing for outer waters, and so needn't be its lowest without them, or in another method. We found too few measured constants of this sort to check it. As a rough guide, this is the check of our binding constants. Against 553 binding constants that were measured, or follow from measured constants, ωB97M-V's values with no outer waters were 9.3 powers of ten off on average (185% of their mean size), with a mean error of +9.3."], "members": [{"member": "B", "note": "[B(OH)₄]⁻ + H₃PO₄ ⇌ [B(HPO₄)(OH)₂]⁻ + 2 H₂O.", "ωB97M-V": 12.2, "PBE0-D3(BJ)": 12.7, "r²SCAN-D4": 12.4, "LC-ωPBE-D3(BJ)": 12.2, "CCSD(T)": 13.1}, {"member": "Sb", "note": "[Sb(OH)₄]⁻ + H₃PO₄ ⇌ [Sb(HPO₄)(OH)₂(H₂O)]⁻ + H₂O.", "ωB97M-V": 14.6, "PBE0-D3(BJ)": 15.0, "r²SCAN-D4": 14.0, "LC-ωPBE-D3(BJ)": 15.4, "CCSD(T)": 15.5}], "agreement": {"margin": 0.5, "all methods": {"on_each_member's_sign": {"agree": 2, "disagree": 0}, "on_each_pair's_order": {"agree": 1, "disagree": 0}}, "PBE0-D3(BJ) against ωB97M-V": {"on_each_member's_sign": {"agree": 2, "disagree": 0}, "on_each_pair's_order": {"agree": 1, "disagree": 0}, "mean_difference": 0.45, "mean_absolute_difference_as_percent_of_the_mean_size": 3.4, "mean_absolute_difference_in_changes_between_members_as_percent_of_their_mean_size": 4.2}, "r²SCAN-D4 against ωB97M-V": {"on_each_member's_sign": {"agree": 2, "disagree": 0}, "on_each_pair's_order": {"agree": 1, "disagree": 0}, "mean_difference": -0.2, "mean_absolute_difference_as_percent_of_the_mean_size": 3.0, "mean_absolute_difference_in_changes_between_members_as_percent_of_their_mean_size": 33.3}, "LC-ωPBE-D3(BJ) against ωB97M-V": {"on_each_member's_sign": {"agree": 2, "disagree": 0}, "on_each_pair's_order": {"agree": 1, "disagree": 0}, "mean_difference": 0.4, "mean_absolute_difference_as_percent_of_the_mean_size": 3.0, "mean_absolute_difference_in_changes_between_members_as_percent_of_their_mean_size": 33.3}, "CCSD(T) against ωB97M-V": {"on_each_member's_sign": {"agree": 2, "disagree": 0}, "on_each_pair's_order": {"agree": 1, "disagree": 0}, "mean_difference": 0.9, "mean_absolute_difference_as_percent_of_the_mean_size": 6.7, "mean_absolute_difference_in_changes_between_members_as_percent_of_their_mean_size": 0.0}}}, {"quantity": "the product's shortest bond from the centre to that ligand, in Å", "methods_and_checks": ["B3LYP-D4 in C-PCM water, with no outer waters. Each species' form was chosen by ωB97M-V, allowing for outer waters, and so needn't be its lowest without them, or in another method."], "members": [{"member": "B", "note": "In [B(HPO₄)(OH)₂]⁻.", "B3LYP-D4": 1.391}, {"member": "Sb", "note": "In [Sb(HPO₄)(OH)₂(H₂O)]⁻.", "B3LYP-D4": 2.096}]}]}